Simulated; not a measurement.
{"formula": "Sc3Co2IrSn3", "space_group": "P-62m", "property": "Mössbauer parameters", "of": {"nucleus": "193Ir"}, "method": {"name": "r²SCAN", "program": "dft", "known_error": "These runs use the DFT code's usual PAW data, as the ground state did."}, "notes": ["The hyperfine field rests on the calculated magnetic order, leaves out its orbital and dipolar parts, which can be as large, and isn't given as a value. It has hardly been tested at this nucleus, and may be several times off.", "Spin–orbit coupling is left out, which can move the gradients at and beside Ir and Sn. In our tests it moved some heavy elements' by next to nothing, and Bi's in Bi₂Se₃ by over half.", "The gradients are those of the magnetic state, whose order, uneven filling of the orbitals or slight distortion can give a site a gradient or an asymmetry that the structure's symmetry forbids.", "The line was fitted to shifts from −2.26 to +0.26 mm/s, so one outside that range may be further off.", "The remaining notes are on the crystal's structure and ground state.", "r²SCAN puts the magnetic metals Cr, Fe and Co too low in energy beside many of their compounds, so one that has been made can seem unstable, most of all where that element is among its competing phases.", "r²SCAN can give a metal moments that are too large, or that the real one lacks, and can choose the wrong order."], "caution": "The crystal's structure or ground state is in some doubt; see the notes after the results.", "values": {"sites": {"Ir": {"isomer_shift_mm_per_s": 0.32, "quadrupole_splitting_mm_per_s": 4.38, "Vzz_1e21_V_per_m2": 28.4, "asymmetry": 0.05, "Vzz_axis": "along c", "contact_hyperfine_field_T": null}}}, "structure": {"cell": {"a": 7.327, "c": 3.571}, "sites": [["Sc", "3f", 0.3896, 0, 0], ["Co", "2d", "1/3", "2/3", 0.5], ["Ir", "1a", 0, 0, 0], ["Sn", "3g", 0.7205, 0, 0.5]], "relaxed_in": "r²SCAN", "starting_structure": "a calculated one from the Open Quantum Materials Database"}, "ground_state": {"method": "r²SCAN", "program": "dft", "energy_above_hull_meV_per_atom": 72, "magnetic_order": "antiferromagnetic"}, "notes_on_the_results": {"notes": ["The parameters are for atoms at rest. Velocities are for the γ ray of 73 keV. The splitting has the sign of eQVzz, for the ground level's tabulated quadrupole moment Q of +751 mb (Stone, IAEA, INDC(NDS)-0833, 2021).", "At Ir the calculation gives a contact hyperfine field of size 18.7 T.", "By Löwdin's projections in the DFT code, Ir's d orbitals hold 8.20 electrons, and dxy + dx²−y² − (dxz + dyz)/2 − dz² is +0.05, with z along the axis of Vzz. These counts move charge from anions to cations, so they compare only between sites with like neighbours, and to about 0.03 electron. A positive imbalance makes Vzz more positive, but uneven p orbitals, which aren't counted, often outweigh it.", "The isomer shift is against Ir metal, from the density at the nucleus by a straight line that is fitted to the measured shifts of 7 sites. So few sites make the known error itself unsure, and five of them are complex ions, which we calculated in salts of our own choice.", "The remaining notes are on the crystal's structure and ground state.", "In its magnetic order, a distortion strains the crystal by up to 0.9% and shifts atoms by up to 0.06 Å, which is averaged out in the structure that is given."]}, "run_times": {"this_property": ["r²SCAN single point with electric field gradients (18 atoms, 560 k-points, spin-polarised): 2.1 min on 16 vCPUs (Intel Xeon).", "r²SCAN single point with electric field gradients on a coarser k-mesh as a check (18 atoms, 270 k-points, spin-polarised): 86 s on 16 vCPUs (Intel Xeon).", "r²SCAN single point (18 atoms, 336 k-points, spin-polarised): 3.9 min on 16 vCPUs (Intel Xeon).", "Together these used 2.0 vCPU-hours."]}}